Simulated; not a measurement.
{"formula": "PbEuI4", "space_group": "C2/m", "property": "electric field gradients and quadrupole couplings", "method": {"name": "r²SCAN+rVV10", "program": "dft", "known_error": "In our tests on 74 crystals, none a known magnet or with a U, 83 quadrupole couplings lay typically 10% from the measured ones, but small ones can be far off, and in four salts with nearly degenerate d orbitals Fe's Mössbauer splittings were mostly 1.6 to 3 times too large."}, "notes": ["The gradients are for atoms at rest. Vzz is the tensor's principal value of largest size. A coupling is the size of eQVzz/h, for the isotope's tabulated quadrupole moment Q (Stone, IAEA, INDC(NDS)-0833, 2021). A site's number counts its element's sites in the structure's order.", "Spin–orbit coupling is left out, which can move the gradients at and beside Pb, Eu and I. In our tests it moved some heavy elements' by next to nothing, and Bi's in Bi₂Se₃ by over half.", "We haven't compared a gradient at Eu with measurement, so the known error doesn't cover it.", "We haven't compared a gradient at Pb with measurement, so the known error doesn't cover it.", "The gradients are those of the magnetic state, whose order, uneven filling of the orbitals or slight distortion can give a site a gradient or an asymmetry that the structure's symmetry forbids. Where it makes a site's atoms differ, the largest is given. An NQR line leaves out the hyperfine field of that order, which would split it.", "The remaining notes are on the crystal's structure and ground state.", "r²SCAN can make the volume of a compound of divalent Eu 5% too small.", "r²SCAN puts europium's filled 4f states too high, so the real gap may be much wider than r²SCAN's.", "The ground state's two gaps alone don't show whether spin–orbit coupling has inverted the bands.", "With spin–orbit coupling a gap in r²SCAN+rVV10 is usually too narrow, unless the bands are inverted, so it needn't be nearer the real one than the gap without.", "r²SCAN+rVV10 can choose the wrong magnetic order, or give one to a crystal that really has none."], "caution": "The crystal's structure or ground state is in some doubt; see the notes after the results.", "values": {"sites": {"Pb": {"Vzz_1e21_V_per_m2": 1.24, "asymmetry": 0.13}, "Eu": {"Vzz_1e21_V_per_m2": 1.08, "asymmetry": 0.13, "isotope": "151Eu", "quadrupole_coupling_size_MHz": 23.5, "highest_NQR_line_MHz": 7.04}, "I1": {"Vzz_1e21_V_per_m2": 11.9, "asymmetry": 0.08, "Vzz_axis": "towards a neighbouring Pb", "isotope": "127I", "quadrupole_coupling_size_MHz": 199, "highest_NQR_line_MHz": 59.5}, "I2": {"Vzz_1e21_V_per_m2": -11.9, "asymmetry": 0.04, "Vzz_axis": "towards a neighbouring Eu", "isotope": "127I", "quadrupole_coupling_size_MHz": 198, "highest_NQR_line_MHz": 59.5}}}, "structure": {"cell": {"a": 16.109, "b": 4.602, "c": 8.003, "beta": 119.67}, "sites": [["Pb", "2a", 0, 0, 0], ["Eu", "2d", 0, 0.5, 0.5], ["I", "4i", 0.131, 0, 0.7977], ["I", "4i", 0.368, 0, 0.7011]], "relaxed_in": "r²SCAN+rVV10", "starting_structure": "a calculated one, made by putting other elements into a structure from the Materials Project or the Crystallography Open Database and relaxing it with the learned potential PET-OMat"}, "ground_state": {"method": "r²SCAN+rVV10", "program": "dft", "energy_above_hull_meV_per_atom": 4, "magnetic_order": "ferromagnetic", "kind_of_order_is_decided_in_this_method": false}, "notes_on_the_results": {"notes": ["By Löwdin's projections, I1's p orbital along the axis of Vzz holds 1.70 electrons, and the two across it 1.80 each on average; I2's p orbital along the axis of Vzz holds 1.83 electrons, and the two across it 1.73 each on average. These counts move charge from anions to cations, so they compare only between sites with like neighbours, and to about 0.03 electron. In our tests an imbalance of under 0.2 electron followed the gradient poorly.", "The remaining notes are on the crystal's structure and ground state.", "The magnetic order is undecided, since the lowest states are too close to rank with confidence."]}, "run_times": {"this_property": ["r²SCAN+rVV10 single point with electric field gradients (6 atoms, 200 k-points, spin-polarised): 34 s on 16 vCPUs (Intel Xeon).", "r²SCAN+rVV10 single point (6 atoms, 200 k-points, spin-polarised): 46 s on 16 vCPUs (Intel Xeon).", "Together these used 21 vCPU-minutes."]}}